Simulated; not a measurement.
{"formula": "Ti2SnS4", "space_group": "C2/m", "property": "optical response and colour of a metal", "method": {"name": "r²SCAN", "program": "dft", "known_error": "In our tests on 21 metals, its reflectance near 633 nm missed the measured one by 4 percentage points in the median, but by 19 to 28 in copper, TiN and AuAl₂, and in an earlier test by 38 in VN."}, "notes": ["The spectrum is that of independent particles, without local fields or spin–orbit coupling. The free electrons' damping isn't calculated, but taken as 0.1 eV. The transitions between bands are smeared by 0.1 eV, and their lifetimes, which would smooth peaks and dips, are left out.", "A reflectance is a flat surface's at normal incidence, and the colour is that of its mirror reflection in daylight. They and ε are means over polarisations. The film is free-standing and has that mean ε, and the sunlight is AM1.5G. The sphere is far smaller than the wavelength, and a value for a range is a mean over photon energy. The dip is the lowest clear local minimum from 390 to 750 nm, and its place is only rough.", "The lowest plasmon is taken as the first energy at which ε₁ rises through zero with an ε₂ under 2, or under 5 if that zero is sharp. The strongest peak of energy loss can lie far higher. Over 8 eV ε₁ often grazes zero, so the plasmon can be many eV wide, and another zero could have counted. Its energy hasn't been tested against measurement."], "values": {"unscreened_plasma_energy_of_free_electrons_eV": 2.99, "least_unscreened_plasma_energy_over_polarisations_eV": 2.06, "polarisation_of_plasmon_and_onset": "in the direction in which the crystal conducts best", "lowest_plasmon_eV": 19.5, "interband_onset_eV": null, "reflectance_percent": {"450 nm": 25, "550 nm": 38, "633 nm": 38, "650 nm": 38}, "permittivity_at_633_nm": {"ε1": 4.3, "ε2": 10}, "dip_in_reflectance": {"wavelength_nm": 440, "reflectance_percent": 25}, "interband_ε2": {"0.5 eV": 24, "0.75 eV": 14, "1 eV": 12, "1.25 eV": 9.1, "1.5 eV": 10, "2 eV": 10, "3 eV": 6.6, "5 eV": 11}, "colour_CIELAB": {"L*": 67, "a*": -1, "b*": 14, "C*": 14}, "sunlight_absorbed_by_an_opaque_piece_percent": 60, "daylight_through_a_10_nm_film_percent": 46, "width_of_hyperbolic_range_eV": 0.0, "absorption_of_a_small_sphere_in_water_um2_per_um3": {"400 to 700 nm": 17, "700 to 1350 nm": 9.1}, "mean_interband_ε2_from_800_to_2500_nm": 13}, "structure": {"cell": {"a": 15.456, "b": 3.415, "c": 5.973, "beta": 110.14}, "sites": [["Ti", "4i", 0.2531, 0, 0.2499], ["Sn", "2a", 0, 0, 0], ["S", "4i", 0.1497, 0, 0.8298], ["S", "4i", 0.3478, 0, 0.6716]], "relaxed_in": "r²SCAN", "starting_structure": "a calculated one from the Open Quantum Materials Database"}, "ground_state": {"method": "r²SCAN", "program": "dft", "energy_above_hull_meV_per_atom": 64, "magnetic_order": "none"}, "notes_on_the_results": {"notes": ["The free electrons' plasma energy is 2.99 eV (3.8 along b, 2.9 nearly perpendicular to the ab plane and 2.1 at 7° from a). The plasmon is given for light polarised in the direction in which the crystal conducts best. That polarisation's ε₁ first rises through zero at 1.24 eV, but with an ε₂ of 9.1 that is too damped to count as a plasmon. The lowest zero that is sharp, or has little loss, is the plasmon at 19.50 eV.", "Up to 8 eV, the mean ε₂ of the transitions between bands has a local peak of 12 at 4.5 eV. For light polarised in the direction in which the crystal conducts best, the ε₂ of the transitions between bands is already over 1 at 0.3 eV, the lowest energy that is looked at, so no onset is given. A clear window, in which it stays under 1 just above the plasmon, is looked for only where the plasmon lies under 5 eV.", "At 633 nm, depending on the polarisation, the reflectance runs from 34 to 42%, a contrast of 9 points by the unrounded values.", "Between 0.5 and 5 eV, a small sphere of it in water absorbs with its most prominent peak at 2.38 eV, where its cross-section for each volume is 23 μm² per μm³ and ε is −0.39 + 5.9i for the polarisation that absorbs most. By 5 eV that cross-section has risen further, to 45. The sphere's plasmon needs ε₁ near −3.5 and a small ε₂.", "From 0.42 eV to 1.23 eV, ε₁ is negative for one polarisation and positive for another, and that is the widest of several such stretches. But to count as hyperbolic it has to be larger in size than ε₂ in both, and no such range is 0.05 eV wide. Within that stretch it comes nearest at 1.12 eV, where ε is −4.0 + 9.2i along b and 4.3 + 11i at 14° from c."]}, "run_times": {"this_property": ["r²SCAN single point with independent-particle optics (7 atoms, 405 k-points, 85 bands, k·p interpolation between the k-points): 68 s on 4 vCPUs (AMD EPYC)."]}}